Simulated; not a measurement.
{"formula": "ThSi2", "space_group": "P6/mmm", "property": "relaxed structure and ground state", "method": {"name": "OFR2", "program": "VASP 6.6.1", "in_general": "The crystal is relaxed with density functional theory in VASP, a plane-wave PAW code, using OFR2, a meta-GGA functional that takes the density's Laplacian in place of the orbitals' kinetic energy, with spin. DFT starts from a learned potential's guess (PET-MAD or PET-OMat) where that lies near the starting structure, and from the starting structure too where the guess goes far. A few collinear magnetic orders are tried wherever a moment survives, and the relaxation keeps the starting symmetry unless such an order lowers it. All this is at 0 K, for perfectly ordered crystals, without zero-point energy, spin–orbit coupling, a Hubbard U or long-range dispersion forces. VASP gives the energies, forces and stresses, and our own optimiser moves the atoms and the cell, with the stress corrected for the finite cutoff. In our tests 14 of 17 magnets with up to four atoms gave a result, for 4 to 38 core-hours each, and most larger ones hadn't after three hours on 16 CPUs. Its stress missed its energy's slope by enough to move the volumes of elemental H, Mn and Fe by 4 to 5%, and its forces on Zr were noisy by up to 0.08 eV/Å. Two elements that it doesn't take here converged in it to energies that seem too low by over 0.1 eV per atom, and a compound could do the same.", "caveats": ["In our tests this functional took one or more elements, which it isn't run on, to energies that seem too low by over 0.1 eV per atom. A compound could do the same.", "Real samples usually lack some of their Si. This is the ideal structure, with none missing."]}, "notes": ["Thorium has no stable isotope, so this crystal is radioactive."], "values": {"volume_Å3_per_atom": 20.12, "density_g_per_cm3": 7.93, "formation_energy_eV_per_atom": -0.603, "band_gap_eV": 0.0, "magnetic_order": "none"}, "structure": {"cell": {"a": 4.108, "c": 4.129}, "sites": [["Th", "1a", 0, 0, 0], ["Si", "2d", "1/3", "2/3", 0.5]], "relaxed_in": "OFR2", "starting_structure": "a measured one from the Crystallography Open Database", "before_relaxation": {"space_group": "P6/mmm", "cell": {"a": 4.136, "c": 4.126}, "sites": [["Th", "1a", 0, 0, 0], ["Si", "2d", "1/3", "2/3", 0.5]]}}, "measured": ["Measured at an unlisted temperature: a = 4.136 Å and c = 4.126 Å (Brown, Acta Crystallographica 14, 860, 1961; COD 2310354). The relaxed volume is 1.3% smaller."], "notes_on_the_results": {"notes": ["Relaxed ThSi₂: space group P6/mmm, 3 atoms in the primitive cell, 20.12 Å³ per atom, 7.93 g/cm³", "Neighbours: Th has 12 Si at 3.14 Å. Si has 3 Si at 2.37 Å and 6 Th at 3.14 Å.", "Formation energy: −0.603 eV per atom, from fcc Th (space group Fm-3m) and Si (space group Fd-3m).", "Magnetism: no moments. No lower state came from starting with parallel spins.", "Band gap (OFR2): none, so it is a metal. The density of states at the Fermi level, averaged over about 0.1 eV, is 0.45 per eV per atom."]}, "run_times": {"this_calculation": ["VASP, OFR2 single point, 3 runs (3 atoms, light settings): from 41 s (8×8×8 k-mesh) to 64 s (8×8×8 k-mesh, spin-polarised) on 4 vCPUs (AMD EPYC), summing to 2.6 min.", "The learned potential PET-OMat, finite-difference Hessian to precondition DFT's relaxation, 2 runs (3 atoms): 7 to 12 s each on 4 vCPUs (Intel Xeon).", "VASP, OFR2 relaxation (3 atoms, 392 k-points, 5 steps): 3.0 min on 4 vCPUs (AMD EPYC).", "VASP, OFR2 relaxation (3 atoms, 13×13×13 k-mesh, 4 steps): 2.9 min on 16 vCPUs (AMD EPYC).", "VASP, OFR2 single point with band energies (3 atoms, 10×10×10 k-mesh, bands at 171 k-points): 2.2 min on 4 vCPUs (AMD EPYC).", "Together these used 79 vCPU-minutes."]}}